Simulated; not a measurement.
{"formula": "PBr5", "space_group": "Pbcm", "property": "Bader charges", "method": {"name": "r²SCAN+rVV10, with Bader's analysis of the density", "program": "our DFT code", "known_error": "In our tests on over 100 crystals, our DFT code's and VASP's mean charges of an element differed by 0.01 e in the median, and by about 0.3 e at most, in perchlorates, where our DFT code's match a calculation with all the electrons."}, "notes": ["Sites are numbered by element in the order of the structure's list, and are given only where an element's atoms differ by 0.05 e or more.", "A Bader charge is not an oxidation state: in a salt it's usually smaller, and in an alloy it also counts how the atoms share the space.", "Our own script averages the atoms' charges, and gives any maximum of the density on a bond between two like atoms of a non-metal or metalloid to those atoms.", "The remaining notes are on the crystal's structure and ground state.", "The gap of a halide in r²SCAN+rVV10 is typically 25 to 35% too narrow, by our tests."], "caution": "The crystal's structure or ground state is in some doubt; see the notes after the results.", "values": {"mean_charges_e": {"P": 1.09, "Br": -0.22}, "charges_of_unlike_sites_e": {"Br1": -0.15, "Br2": -0.15, "Br3": -0.5, "Br4": -0.14}, "mean_basin_volumes_Å3": {"P": 13.3, "Br": 36.3}}, "structure": {"cell": {"a": 5.62, "b": 17.193, "c": 8.104}, "sites": [["P", "4d", 0.0317, 0.1365, 0.25], ["Br", "4d", 0.1658, 0.7464, 0.25], ["Br", "4d", 0.2154, 0.5398, 0.25], ["Br", "4d", 0.3914, 0.9076, 0.25], ["Br", "8e", 0.2594, 0.1289, 0.0324]], "relaxed_in": "r²SCAN+rVV10", "starting_structure": "a measured one from the Crystallography Open Database"}, "ground_state": {"method": "r²SCAN+rVV10", "program": "our DFT code", "energy_above_hull_meV_per_atom": 0, "magnetic_order": "none"}, "notes_on_the_results": {"notes": ["The remaining notes are on the crystal's structure and ground state.", "Learned potentials relaxed some other structures of this formula and put them higher, and DFT didn't calculate them, so one may still be lower."]}, "run_times": {"this_property": ["Our DFT code, r²SCAN+rVV10 single point with Bader charges (24 atoms, 60 k-points): 19 s on 16 vCPUs (AMD EPYC)."]}}